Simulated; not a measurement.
{"formula": "MgHgSn2As4", "space_group": "I-4", "property": "point defect", "of": {"defect": "interstitial H"}, "method": {"name": "HSE06 supercell at one k-point, with the atoms held where r²SCAN+rVV10 left them after a search in PBEsol, and corrected for its size", "program": "VASP 6.6.1, with our DFT code for the band gap and the permittivities, and pydefect 0.10.1 for the correction", "known_error": "Hydrogen's levels were 0.09 eV from measured ones on average in eight semiconductors."}, "notes": ["A shallow level's depth isn't the hybrid's own, since the model takes its mass and permittivity from the study in r²SCAN.", "The remaining notes are on the crystal's structure and ground state.", "The ground state's two gaps alone don't show whether spin–orbit coupling has inverted the bands."], "caution": "Some of these results are doubtful; see the notes after them.", "values": {"host_band_gap_eV": 0.46, "stable_charges": [1, 0], "transition_levels": [{"charges": "+1/0", "above_valence_band_eV": 0.46, "below_conduction_band_eV": 0.0, "kind": "shallow donor"}]}, "structure": {"cell": {"a": 6.095, "c": 11.921}, "sites": [["Mg", "2a", 0, 0, 0], ["Hg", "2c", 0, 0.5, 0.25], ["Sn", "2b", 0, 0, 0.5], ["Sn", "2d", 0, 0.5, 0.75], ["As", "8g", 0.2467, 0.2518, 0.8766]], "relaxed_in": "r²SCAN+rVV10", "starting_structure": "a calculated one from the Open Quantum Materials Database"}, "ground_state": {"method": "r²SCAN+rVV10", "program": "our DFT code", "energy_above_hull_meV_per_atom": 13, "magnetic_order": "none"}, "notes_on_the_results": {"notes": ["Charges from +1 to −1 were calculated, in a supercell of 48 atoms whose images lie 11.3 Å apart. There, at one mean-value k-point, away from Γ, VASP relaxed ten defect structures with PBEsol, and then, with r²SCAN+rVV10, the best at each charge that the defect held. A relaxation stops, often at its first step in the second functional, once it is predicted to gain under 4 meV more in the first or 8 meV in the second, and that gain is counted. One that runs out of steps may have up to 50 meV left. The size correction (after Kumagai and Oba) uses a static permittivity of 15.8 to 17.1 by axis, from our DFT code's perturbation theory with r²SCAN. That functional gives this crystal a direct gap of only 0.19 eV, so the permittivity is a rough one, from a coarse k-mesh that avoids the points of high symmetry.", "VASP then ran HSE06 on two of the defect's structures and on the perfect cell, with the atoms held. Those are the states that were stable in r²SCAN or might become so, and the hybrid hasn't tested any other charge. The valence-band top is the perfect cell's highest level, moved by r²SCAN's step from its k-point to the true top, and the gap of 0.5 eV is HSE06's by our DFT code. These values leave out spin–orbit coupling, which narrows the ground state's gap by 0.09 eV.", "As the Fermi level rises through the gap, the defect's charge goes from +1 to 0. (+1/0) is shallow: no deeper state of its electron was found, and a hydrogen-like model with a calculated band mass of 0.056 free-electron masses binds it by under 0.01 eV. No negative state was found to be stable in the gap.", "Counting from the valence-band top, the study from r²SCAN+rVV10's energies, in the same gap, has (+1/0) shallow, under 0.01 eV from the conduction-band bottom by a hydrogen-like model.", "At a charge of +1, it has 1 As at 1.55 Å.", "In HSE06 some of the charge is in a band at a charge of 0, so that state is left out.", "These further numbers aren't settled. A state at a charge of 0 isn't counted, since some of the charge is in a band. If it is counted, then by HSE06's own states, at +1 and 0, (+1/0) lies 1.13 eV inside the conduction band. The energy of so spread an electron depends on the cell. At its one k-point, the perfect crystal's lowest empty level lies 1.30 eV above the conduction-band bottom, and the electron gains up to 0.10 eV by exchange with itself.", "Only its likeliest places were calculated, so a lower one may have been missed. With so narrow a gap in r²SCAN the bands are far from parabolic, so the band mass is rough, and so is a shallow level's depth. Only the nearest neighbours are listed, so longer bonds may be left out.", "The remaining notes are on the crystal's structure and ground state.", "In r²SCAN+rVV10, a gap as narrow as this crystal's is often half the real one, or less."]}, "run_times": {"this_property": ["Our DFT code, r²SCAN single point, 2 runs (8 atoms): 10 s (4×4×4 k-mesh) and 21 s (200 k-points) on 4 vCPUs (Intel Xeon Platinum 8259CL).", "Our DFT code, r²SCAN single point with band energies, 3 runs (8 atoms, 5×5×5 k-mesh): from 15 s (bands at 3 k-points) to 30 s (bands at 97 k-points) on 4 vCPUs (Intel Xeon), summing to 62 s.", "Our DFT code, HSE06 single point (8 atoms, 75 k-points): 71 s on 16 vCPUs (AMD EPYC).", "Our DFT code, HSE06 single point with band energies (8 atoms, 75 k-points, bands at 3 k-points): 2.0 min on 16 vCPUs (AMD EPYC).", "Our DFT code, r²SCAN single point with band energies (8 atoms, 75 k-points, bands at 4 k-points): 12 s on 4 vCPUs (AMD EPYC).", "Our DFT code, r²SCAN DFPT permittivity and Born charges with their ground state (8 atoms, 4×4×4 k-mesh): 3.4 min on 16 vCPUs (AMD EPYC).", "Our DFT code, r²SCAN DFPT Γ-point phonons with their ground state (8 atoms, 4×4×4 k-mesh): 11 min on 16 vCPUs (AMD EPYC).", "pydefect, finite-size charge corrections, 12 runs: 2 to 3 s each on 4 vCPUs, summing to 32 s.", "Its runs, timed or not, include those on the perfect crystal, and the semilocal search for the defect's structures."]}}